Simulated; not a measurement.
{"formula": "Y6NiS5", "space_group": "C2/m", "property": "plasma frequency and Fermi velocity", "method": {"name": "r²SCAN", "program": "The DFT code and BoltzTraP2 26.3.1", "known_error": "In our tests on 28 metals, its plasma frequencies missed the measured ones by 13% in the median and were mostly too high, most of all in the magnets Fe and FeSn, at 1.7 and 2.6 times the measured."}, "notes": ["BoltzTraP2 interpolated the bands from 4906 irreducible k-points. The sums over the Fermi surface are at 300 K, without spin–orbit coupling. The plasma frequency is Drude's, unscreened. All electrons are taken to have one mean free path λ, which isn't calculated. Correlations that make electrons heavier are left out."], "values": {"plasma_frequency_eV": 1.74, "rms_fermi_velocity_1e5_m_per_s": 3.07, "resistivity_times_mean_free_path_1e-16_ohm_m2": 53.0, "lowest_plasma_frequency_eV": 1.65, "highest_plasma_frequency_eV": 1.89, "resistivity_times_mean_free_path_along_best_axis_1e-16_ohm_m2": 44.8, "resistivity_times_mean_free_path_along_worst_axis_1e-16_ohm_m2": 60.1}, "structure": {"cell": {"a": 6.821, "b": 11.805, "c": 6.805, "beta": 109.74}, "sites": [["Y", "4i", 0.241, 0, 0.756], ["Y", "8j", 0.2398, 0.1606, 0.2406], ["Ni", "2a", 0, 0, 0], ["S", "2d", 0, 0.5, 0.5], ["S", "4g", 0, 0.3342, 0], ["S", "4h", 0, 0.1739, 0.5]], "relaxed_in": "r²SCAN", "starting_structure": "a calculated one from the Alexandria database"}, "ground_state": {"method": "r²SCAN", "program": "dft", "energy_above_hull_meV_per_atom": 0, "magnetic_order": "none"}, "notes_on_the_results": {"notes": ["The plasma frequency is 1.89 eV at 10° from [101], 1.66 along b and 1.65 at 10° from [10−1], with a root mean square of 1.74. On their own k-mesh, these sums have 0.26 states per eV and atom at the Fermi level.", "The resistivity times λ is 44.8 × 10⁻¹⁶ Ω m² at 4° from [101], 56.6 along b and 60.1 at 4° from [10−1], with a harmonic mean of 53.0."]}, "run_times": {"this_property": ["r²SCAN single point with band energies, 11 runs (12 atoms, 192 k-points): from 14 s (bands at 94 k-points) to 63 s (bands at 1,635 k-points) on 16 vCPUs (AMD EPYC), summing to 6.2 min.", "BoltzTraP2, band interpolation and Boltzmann transport, 4 runs (12 atoms, 6 bands): from 2 s (94 irreducible k-points) to 11 s (1,686 irreducible k-points) on 4 vCPUs (Intel Xeon), summing to 20 s.", "BoltzTraP2, band interpolation and Boltzmann transport (12 atoms, 6 bands, 4,906 irreducible k-points): 61 s on 32 vCPUs (Intel Xeon).", "Together these used 2.2 vCPU-hours."]}}